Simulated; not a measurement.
{"formula": "Rh3InSnSe2", "space_group": "R-3m", "property": "phonon spectrum", "method": {"name": "harmonic phonons by finite displacements in r²SCAN", "program": "The DFT code for the forces and phonopy 4.13 for the interpolation, with our own scripts for the force constants and sums", "known_error": "In our tests on crystals that r²SCAN makes metals without moments, the entropy at 298 K was typically 2% from the measured one and at worst 13% too low (13 crystals), the highest optical frequency at Γ, without any longitudinal shift, typically 4% and at worst 14% (14), and the zone's boundary wasn't tested."}, "notes": ["The force constants are from frozen waves at 4 distinct wavevectors, on a superlattice that is at least 11 Å across. The softest waves were calculated again with more k-points.", "The electrons are smeared by 0.15 eV, which weakens any anomaly that comes from the Fermi surface.", "The sums over the modes are given whether or not the crystal survives to each temperature, and leave out anharmonicity, thermal expansion and the electrons' part.", "The k-points can move a metal's low modes far: in our tests a denser mesh raised one by half in one metal, and made a large imaginary one real in another.", "An instability that the Fermi surface causes between the calculated wavevectors could be missed, as could a weak one to a uniform strain.", "The Debye temperature is that of a Debye spectrum with the same mean frequency, and can lie far from the usual one, which rests on the sound waves.", "The dispersion's lines are in the reciprocal axes of the conventional cell, and run from Γ up to the wave that doubles the primitive cell. A point with * is interpolated, which is least sure for the lowest branches, and can make a real mode imaginary.", "Wavevectors q are in the reciprocal axes of the conventional cell.", "The values leave out spin–orbit coupling."], "structure": {"cell": {"a": 5.733, "c": 13.841}, "sites": [["Rh", "9d", 0.5, 0, 0.5], ["In", "3b", 0, 0, 0.5], ["Sn", "3a", 0, 0, 0], ["Se", "6c", 0, 0, 0.2909]], "relaxed_in": "r²SCAN", "starting_structure": "a calculated one, made by putting other elements into a structure from the Materials Project or the Crystallography Open Database and relaxing it with the learned potential PET-OMat"}, "values": {"has_imaginary_modes": false, "highest_frequency_cm-1": 297, "optical_frequencies_at_gamma_cm-1": [64, 64, 78, 91, 98, 98, 113, 113, 123, 189, 189, 190, 191, 191, 267, 267, 275, 297], "frequencies_at_zone_boundary_cm-1": {"q = (0, 0, 3/2)": [24, 24, 60, 62, 62, 85, 92, 92, 102, 118, 118, 150, 186, 186, 189, 190, 190, 271, 271, 275, 290], "q = (0, 1/2, 1)": [37, 62, 66, 71, 81, 83, 98, 103, 116, 122, 125, 137, 145, 154, 181, 200, 223, 242, 264, 286, 296], "q = (1/2, 0, 1/2)": [46, 56, 64, 74, 96, 98, 101, 105, 118, 122, 134, 137, 138, 146, 186, 189, 217, 237, 270, 291, 294]}, "dispersion_cm-1": {"(ζ, 0, 0)": {"ζ = 0": [0, 0, 0, 64, 64, 78, 91, 98, 98, 113, 113, 123, 189, 189, 190, 191, 191, 267, 267, 275, 297], "ζ = 3/8*": [45, 49, 53, 80, 89, 94, 100, 102, 108, 120, 123, 125, 156, 161, 186, 192, 211, 244, 267, 289, 296], "ζ = 3/4*": [38, 56, 61, 66, 82, 86, 93, 95, 102, 118, 119, 139, 172, 173, 185, 190, 210, 251, 270, 285, 292], "ζ = 9/8*": [39, 43, 54, 59, 68, 86, 91, 94, 99, 116, 118, 142, 179, 184, 186, 193, 198, 264, 268, 279, 292], "ζ = 3/2": [37, 62, 66, 71, 81, 83, 98, 103, 116, 122, 125, 137, 145, 154, 181, 200, 223, 242, 264, 286, 296]}, "(ζ, ζ, 0)": {"ζ = 0": [0, 0, 0, 64, 64, 78, 91, 98, 98, 113, 113, 123, 189, 189, 190, 191, 191, 267, 267, 275, 297], "ζ = 1/6*": [36, 46, 64, 72, 74, 93, 95, 100, 101, 114, 120, 125, 165, 179, 182, 194, 206, 250, 267, 287, 296], "ζ = 1/4*": [47, 53, 73, 78, 83, 94, 94, 104, 113, 118, 124, 136, 144, 168, 175, 195, 216, 241, 267, 291, 295], "ζ = 1/3*": [48, 62, 78, 79, 86, 91, 92, 100, 113, 120, 125, 135, 155, 161, 166, 197, 227, 233, 267, 291, 293], "ζ = 1/2": [37, 62, 66, 71, 81, 83, 98, 103, 116, 122, 125, 137, 145, 154, 181, 200, 223, 242, 264, 286, 296]}, "(0, 0, ζ)": {"ζ = 0": [0, 0, 0, 64, 64, 78, 91, 98, 98, 113, 113, 123, 189, 189, 190, 191, 191, 267, 267, 275, 297], "ζ = 3/8*": [22, 22, 41, 60, 60, 76, 93, 98, 98, 114, 114, 126, 188, 188, 189, 192, 192, 267, 267, 274, 296], "ζ = 3/4*": [40, 40, 51, 51, 70, 73, 94, 96, 96, 116, 116, 136, 186, 186, 188, 192, 192, 269, 269, 273, 294], "ζ = 9/8*": [33, 33, 57, 57, 63, 87, 93, 93, 96, 118, 118, 146, 186, 186, 189, 191, 191, 270, 270, 274, 291], "ζ = 3/2": [24, 24, 60, 62, 62, 85, 92, 92, 102, 118, 118, 150, 186, 186, 189, 190, 190, 271, 271, 275, 290]}}, "density_of_states": {"bin_width_cm-1": 20, "percent_of_modes": [0, 2, 8, 10, 15, 12, 8, 5, 6, 9, 3, 3, 3, 6, 9]}, "mean_frequency_cm-1": 147, "mean_frequency_by_element_cm-1": {"Rh": 146, "In": 106, "Sn": 102, "Se": 191}, "debye_temperature_of_the_mean_frequency_K": 282, "widest_gap_cm-1": 0, "zero_point_energy_meV_per_atom": 27.3, "vibrational_free_energy_meV_per_atom": {"50 K": 26, "100 K": 21, "200 K": -2, "298 K": -36, "600 K": -184, "1000 K": -439}, "vibrational_entropy_J_per_K_mol_atoms": {"50 K": 5.3, "100 K": 14.7, "200 K": 28.6, "298 K": 37.8, "600 K": 54.8, "1000 K": 67.4}, "isochoric_heat_capacity_J_per_K_mol_atoms": {"50 K": 9.5, "100 K": 17.3, "200 K": 22.3, "298 K": 23.7, "600 K": 24.6, "1000 K": 24.8}, "isochoric_specific_heat_at_298_K_J_per_g_K": 0.237, "mean_on_site_force_constant_N_per_m": {"Rh": 171, "In": 81, "Sn": 80, "Se": 196}, "rms_displacement_along_one_axis_at_298_K_Å": {"Rh": 0.1, "In": 0.089, "Sn": 0.091, "Se": 0.085}, "rms_displacement_along_one_axis_at_0_K_Å": {"Rh": 0.04, "In": 0.039, "Sn": 0.039, "Se": 0.039}, "rms_displacement_by_axis_at_298_K_Å": {"Rh": {"c": 0.125, "perpendicular to c": 0.084}, "In": {"c": 0.101, "perpendicular to c": 0.082}, "Sn": {"c": 0.074, "perpendicular to c": 0.098}, "Se": {"c": 0.069, "perpendicular to c": 0.092}}}, "ground_state": {"method": "r²SCAN", "program": "dft", "energy_above_hull_meV_per_atom": 27, "magnetic_order": "none"}, "notes_on_the_results": {"notes": ["The zone's boundary is listed only where a wave doubles the cell. The softest mode there has 87% of its kinetic energy on Rh. Rh moves furthest.", "The spectrum has no gap wider than 6 cm⁻¹."]}, "run_times": {"this_property": ["r²SCAN single point, 2 runs (7 atoms): 22 s (784 k-points) and 34 s (12×12×12 k-mesh) on 4 vCPUs (AMD EPYC).", "r²SCAN single point, 33 runs: from 24 s (7 atoms, 784 k-points) to 1.9 min (14 atoms, 864 k-points) on 16 vCPUs (AMD EPYC), summing to 29 min.", "phonopy, phonon spectrum and thermal properties from given force constants (7 atoms): 2 s on 4 vCPUs (AMD EPYC).", "phonopy, phonon density of states from given force constants (7 atoms): 2 s on 4 vCPUs (AMD EPYC).", "phonopy, phonon dispersion from given force constants (7 atoms): 2 s on 4 vCPUs (AMD EPYC).", "Together these used 7.8 vCPU-hours."]}}